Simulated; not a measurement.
{"formula": "NaPuO(PO4)", "space_group": "C2/c", "property": "magnetic ordering temperature, exchange couplings and magnons", "method": {"name": "r²SCAN+U (U = 1 eV on Pu) fit to collinear orders' energies, with a classical Monte Carlo", "program": "The DFT code and UppASD 6.0.2", "known_error": "Our tests had too few crystals with such spins to give its error."}, "notes": ["These values belong to the calculated collinear order, which may well not be the real one, and another order would have others.", "The couplings are from the energies of collinear orders, with the relaxed crystal held. 16 runs were made, in cells of up to 32 atoms. The k-meshes have 24 to 45 points.", "The Curie–Weiss temperature is much rougher than an ordering temperature, and can have the wrong sign where couplings compete.", "With the same couplings, quantum spins S would have mean-field and Curie–Weiss temperatures (S + 1)/S times as large as these classical ones.", "With a U the couplings and magnons may still be too strong. Classical spins order too low, which can hide that in the temperature.", "The remaining notes are on the crystal's structure and ground state.", "r²SCAN+U can choose the wrong magnetic order, or give one to a crystal that really has none."], "caution": "Some of these results are doubtful; see the notes after them.", "structure": {"cell": {"a": 7.306, "b": 9.034, "c": 7.762, "beta": 115.09}, "sites": [["Na", "4e", 0, 0.3374, 0.25], ["Pu", "4a", 0, 0, 0], ["P", "4e", 0, 0.6701, 0.25], ["O", "4e", 0, 0.0876, 0.25], ["O", "8f", 0.085, 0.2314, 0.6381], ["O", "8f", 0.1658, 0.4329, 0.8883]], "relaxed_in": "r²SCAN+U (U = 1 eV on Pu)", "starting_structure": "a calculated one from the Alexandria database"}, "values": {"curie_temperature_K": null}, "ground_state": {"method": "r²SCAN+U", "program": "dft", "energy_above_hull_meV_per_atom": 36, "magnetic_order": "ferromagnetic", "kind_of_order_is_decided_in_this_method": false}, "notes_on_the_results": {"notes": ["Because of the f moments of Pu, none of the figures below is given as a value.", "They are fitted to E = −Σ J e·e over pairs of unit vectors, so a positive J favours parallel spins. There are 7 couplings, out to 7.8 Å, which take in those of longer bonds. Of the couplings, 4 are too small to tell from none, and taken as none. The fit misses the energies by 0.02 meV per spin, where those energies span 14 meV per spin. The spins are Pu 4.0 μB, by the orders' net moments. Spin–orbit coupling is left out, and the functional describes the f moments of Pu badly, so what follows may be far from the truth.", "The chief couplings in meV, each with the first atom's number of such neighbours: Pu–Pu +6.85 (2 at 3.88 Å), +0.04 (4 at 6.07 Å), +0.83 (2 at 7.76 Å).", "All of one atom's couplings add up to: Pu +15.5 meV.", "In the model this order is stable against every small turn, so no spiral, canting or other order lies lower.", "In a classical Monte Carlo (UppASD) it orders at 9.8 K, against 60 K in mean field. Its couplings of over a twentieth of the strongest join the spins only into chains. The Monte Carlo's figure then rests on what little holds the order together, and on the shape of the sample that was simulated, so it isn't given as a value. Whether and where the real crystal orders would also depend on quantum fluctuations and on the anisotropy, which is left out. The Curie–Weiss temperature is +60 K for these classical spins.", "Magnons, by UppASD's linear spin-wave theory without anisotropy: their band is 14 meV wide, and the stiffness D of ħω = Dq² is 3.1 meV Å², the geometric mean of three principal values that run from 0.45 to 77. That is an exchange stiffness A of 0.04 pJ/m.", "The remaining notes are on the crystal's structure and ground state.", "The ground state's moments on plutonium are the spins alone, without the orbital moments that spin–orbit coupling brings. The real moments on plutonium, and their order, may be quite different, or they may vanish.", "The magnetic order is undecided, since the lowest states are too close to rank with confidence."]}, "run_times": {"this_property": ["r²SCAN+U single point, 15 runs (spin-polarised): from 23 s to 2.2 min (both of those: 32 atoms, 24 k-points) on 16 vCPUs, summing to 15 min.", "r²SCAN+U single point (16 atoms, 45 k-points, spin-polarised): 69 s on 4 vCPUs (Intel Xeon).", "UppASD, classical Heisenberg Monte Carlo temperature scan with the model's ground state and spin waves (2 spins and 8 couplings per cell, supercells of some thousands of spins): 15 s on 16 vCPUs (Intel Xeon).", "Together these used 4.1 vCPU-hours."]}}